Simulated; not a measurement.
{"layers_of": "NH2", "formula": "H2N", "series": "Only the coverage changes.", "face": "Mo(110)", "about": "Part of a network of reactions for the thermal atomic layer deposition of Mo on itself. The slab was cut from the crystal at rev-vdW-DF2's lattice (a = 3.149 Å), and is 6.7 Å thick, with its lowest 50% of atoms held. In rev-vdW-DF2's tests of this slab with Cl, CO and an adatom, a finer k-mesh than the energies' moved an energy of adsorption by up to 0.03 eV (1.5%), a wider cell (where the site was the same) by 0.02 eV (0.8%), and more held layers by 0.02 eV (0.9%), where the percentages are of those energies' mean size. ", "method": "Plane-wave PAW DFT in our DFT code. rev-vdW-DF2 made the structures and vibrations, from starts that learned potentials proposed, and r²SCAN+rVV10, optB88-vdW and RPBE are single points on those structures. optB88-vdW is close kin to rev-vdW-DF2, so their agreement shows little. RPBE has no dispersion, so it binds large fragments too weakly, to the slab and to each other. A star marks what is adsorbed. Energies are electronic, with no zero-point energy unless they say so. PET-MAD ran with D3 dispersion. The slab is Mo64, with its lowest 32 atoms held, in a cell of 1.12 nm² by 22.5 Å, with a dipole correction. Its k-mesh is 2×2 shifted for structures and 3×3 for energies, which are extrapolated from a Gaussian smearing of 0.2 eV. Each energy had a search for lower electronic states. rev-vdW-DF2's also tested for a magnet, and the other methods have spin only where it found one. Each layer is the lowest that was found with every copy whole and touching the slab, and with no atom of the slab over about 1.8 Å from its site. It has to repeat with the cell, so an order that doesn't fit is missed. Copies may not come within bonding distance, of about 1.25 single bonds, except by metal, Si or B atoms, or as bare P. Nothing here tests a layer against breaking up, or against a compound of the film.", "known_errors": ["Against 9 binding energies of H, O and small molecules on Ru, Rh and Ir, derived from measurements, the mean absolute error was 0.33 eV (29% of the mean size) in rev-vdW-DF2, 0.49 (43%) in r²SCAN+rVV10, 0.33 (29%) in optB88-vdW and 0.29 (25%) in RPBE. In rev-vdW-DF2, all of them were too strong. RPBE's error is mostly that of NH₃ and two alkanes, which it binds too weakly or not at all. In rev-vdW-DF2, 7 differences between them of over 0.2 eV (0.61 on average) were 25% off, and 100% had the right sign. So rev-vdW-DF2 missed our pass mark (0.2 eV and 25%, with differences under 50% off and 85% right in sign). Trends between faces are barely tested. No measured case had a halogen, a precursor or a large ligand, or was on Mo or a compound.", "Against the 7 densest layers seen in vacuum on Ru and Rh, the mean absolute error was 0.10 of a layer (17% of the mean size) in rev-vdW-DF2, 0.14 (23%) in r²SCAN+rVV10, 0.10 (17%) in optB88-vdW and 0.08 (14%) in RPBE. Ours end where one more molecule binds by under 30 kT, partly at assumed temperatures, and Cl's and Br's were 56% and 31% too dense in rev-vdW-DF2, though slow sticking may limit the measured ones. Against 2 measured falls of binding with coverage on Ru, the mean absolute error was 0.18 eV (41% of the mean size) in rev-vdW-DF2, 0.15 (34%) in r²SCAN+rVV10, 0.18 (40%) in optB88-vdW and 0.07 (16%) in RPBE. So rev-vdW-DF2 met our pass mark (20% in the layers, and 0.2 eV and 50% in the falls). No measured case was of a large ligand, or on Mo or a compound.", "For 42 random fragments and faces, a search twice as long from another seed differed by 0.010 eV a copy on average over 216 counts (4% of their mean change with coverage), and 0.24 at worst, where no atom of the slab had moved by over 0.8 Å. Where one had, it was 0.037 eV a copy on average over 69 counts (11% of their mean change with coverage), and 0.23 at worst.", "In 54 random cases with no spin in the narrower cells, VASP's r²SCAN+rVV10 gave the changes in a copy's mean energy with coverage within 0.011 eV of this program's on average (2.4% of their mean size), and 0.05 eV at worst."], "search": "At each count the learned potential PET-MAD began 64 to 112 relaxations, of ordered and random arrangements and of changes to the lowest. Another learned potential also ranked the lowest, with short anneals. DFT relaxed up to 4 of each count, and a lower one may exist.", "reaction": "NH3(g) → NH2* + 0.5 H2(g)", "how_to_read": "A further copy's energy is the mean for those added since the row before. Structures have z from the clean slab's highest atom. Distances between copies leave out H. Only the last listed copy vibrates, with everything else still, and it needn't be a typical one.", "clean_face_in_rev-vdW-DF2": {"sides_Å": [[10.91, 0.0], [-3.64, 10.28]], "repeats_of_its_smallest_cell": 16, "work_function_eV": 4.84, "highest_atoms_Å": "Mo 0.00 0.00 -2.14; Mo -0.91 2.57 -2.14; Mo -1.82 5.14 -2.14; Mo -2.73 7.71 -2.14; Mo 2.73 0.00 -2.14; Mo 1.82 2.57 -2.14; Mo 0.91 5.14 -2.14; Mo 0.00 7.71 -2.14; Mo 5.45 0.00 -2.14; Mo 4.54 2.57 -2.14; Mo 3.64 5.14 -2.14; Mo 2.73 7.71 -2.14; Mo 8.18 0.00 -2.14; Mo 7.27 2.57 -2.14; Mo 6.36 5.14 -2.14; Mo 5.45 7.71 -2.14; Mo 0.91 1.28 0.00; Mo 0.00 3.86 0.00; Mo -0.91 6.43 0.00; Mo -1.82 9.00 0.00; Mo 3.64 1.29 0.00; Mo 2.73 3.86 0.00; Mo 1.82 6.43 0.00; Mo 0.91 9.00 0.00; Mo 6.36 1.29 0.00; Mo 5.45 3.86 0.00; Mo 4.54 6.43 0.00; Mo 3.64 9.00 0.00; Mo 9.09 1.29 0.00; Mo 8.18 3.86 0.00; Mo 7.27 6.43 0.00; Mo 6.36 9.00 0.00"}, "layers": [{"copies": 1, "per_nm²": 0.9, "each_further_copy_eV": {"rev-vdW-DF2": -1.24, "r²SCAN+rVV10": -1.3, "optB88-vdW": -1.27, "RPBE": -0.73, "range": "0.57 eV, 50% of their mean size (0.06 eV without RPBE)", "signs": "agree"}, "in_rev-vdW-DF2": {"copies_by_their_bonds": {"N to 2 Mo": 1}, "bonds_to_the_slab_Å": {"N–Mo": "2.17"}, "mean_bader_charge_e": -0.51, "work_function_eV": 4.52, "largest_move_of_a_slab_atom_Å": 0.1, "the_last_copy's_wavenumbers_cm-1": "140 302 470 608 629 691 1496 3319 3398", "structure_Å": "N 6.82 3.86 1.76; H 6.87 3.03 2.37; H 6.77 4.68 2.37"}}, {"copies": 4, "per_nm²": 3.6, "each_further_copy_eV": {"rev-vdW-DF2": -1.24, "r²SCAN+rVV10": -1.3, "optB88-vdW": -1.26, "RPBE": -0.7, "range": "0.60 eV, 53% of their mean size (0.06 eV without RPBE)", "signs": "agree"}, "mean_of_all_copies_eV": {"rev-vdW-DF2": -1.24, "r²SCAN+rVV10": -1.3, "optB88-vdW": -1.26, "RPBE": -0.71}, "in_rev-vdW-DF2": {"copies_by_their_bonds": {"N to 2 Mo": 4}, "bonds_to_the_slab_Å": {"N–Mo": "2.17 to 2.18"}, "to_the_nearest_other_copy_Å": "3.25 to 3.26", "mean_bader_charge_e": -0.53, "work_function_eV": 3.75, "largest_move_of_a_slab_atom_Å": 0.16, "the_last_copy's_wavenumbers_cm-1": "175 303 463 604 658 685 1481 3315 3398", "structure_Å": "N 4.93 5.12 1.77; H 4.15 4.84 2.36; H 5.73 5.34 2.37; N 6.87 7.74 1.76; H 6.08 7.52 2.36; H 7.66 8.02 2.35; N 7.73 1.35 1.75; H 7.73 2.18 2.35; H 7.79 0.52 2.36; N 2.29 8.93 1.76; H 2.22 9.76 2.36; H 2.28 8.10 2.37"}}, {"copies": 6, "per_nm²": 5.3, "each_further_copy_eV": {"rev-vdW-DF2": -1.22, "r²SCAN+rVV10": -1.3, "optB88-vdW": -1.25, "RPBE": -0.68, "range": "0.62 eV, 56% of their mean size (0.08 eV without RPBE)", "signs": "agree"}, "mean_of_all_copies_eV": {"rev-vdW-DF2": -1.23, "r²SCAN+rVV10": -1.3, "optB88-vdW": -1.26, "RPBE": -0.7}, "in_rev-vdW-DF2": {"copies_by_their_bonds": {"N to 2 Mo": 6}, "bonds_to_the_slab_Å": {"N–Mo": "2.17 to 2.19"}, "to_the_nearest_other_copy_Å": "3.20 to 3.23", "mean_bader_charge_e": -0.54, "work_function_eV": 3.3, "largest_move_of_a_slab_atom_Å": 0.17, "the_last_copy's_wavenumbers_cm-1": "180 307 458 597 654 677 1476 3312 3398", "structure_Å": "N 6.74 7.68 1.77; H 5.95 7.39 2.35; H 7.53 7.90 2.38; N 0.45 6.52 1.77; H 0.46 7.36 2.36; H 0.51 5.70 2.38; N 9.55 3.85 1.75; H 9.51 4.68 2.35; H 9.58 3.02 2.35; N 7.74 1.20 1.77; H 7.68 2.03 2.38; H 7.72 0.36 2.36; N 1.36 0.01 1.76; H 0.57 -0.24 2.35; H 2.16 0.26 2.35; N 3.24 2.60 1.77; H 2.44 2.38 2.37; H 4.02 2.89 2.36"}}, {"copies": 8, "per_nm²": 7.1, "each_further_copy_eV": {"rev-vdW-DF2": -1.21, "r²SCAN+rVV10": -1.3, "optB88-vdW": -1.24, "RPBE": -0.61, "range": "0.69 eV, 63% of their mean size (0.09 eV without RPBE)", "signs": "agree"}, "mean_of_all_copies_eV": {"rev-vdW-DF2": -1.23, "r²SCAN+rVV10": -1.3, "optB88-vdW": -1.25, "RPBE": -0.68}, "in_rev-vdW-DF2": {"copies_by_their_bonds": {"N to 2 Mo": 8}, "bonds_to_the_slab_Å": {"N–Mo": "2.18"}, "to_the_nearest_other_copy_Å": "3.15", "mean_bader_charge_e": -0.55, "work_function_eV": 2.97, "largest_move_of_a_slab_atom_Å": 0.15, "the_last_copy's_wavenumbers_cm-1": "215 309 454 605 681 705 1462 3315 3400", "structure_Å": "N 5.00 5.14 1.76; H 4.20 4.89 2.35; H 5.79 5.39 2.36; N 6.82 7.71 1.76; H 6.02 7.46 2.35; H 7.61 7.96 2.36; N -2.27 10.28 1.76; H -3.07 10.03 2.35; H -1.48 10.53 2.36; N 7.73 1.29 1.76; H 7.70 2.12 2.35; H 7.75 0.45 2.35; N 2.27 9.00 1.76; H 2.24 9.83 2.35; H 2.30 8.16 2.35; N -1.36 3.86 1.76; H -1.39 4.69 2.35; H -1.34 3.02 2.35; N 3.18 2.57 1.76; H 2.38 2.31 2.35; H 3.97 2.82 2.36; N 0.45 6.43 1.76; H 0.43 7.26 2.35; H 0.48 5.59 2.35"}}, {"copies": 9, "per_nm²": 8.0, "each_further_copy_eV": {"rev-vdW-DF2": -0.36, "r²SCAN+rVV10": -0.42, "optB88-vdW": -0.38, "RPBE": 0.24, "range": "0.66 eV, 189% of their mean size (0.06 eV without RPBE)", "signs": "differ, but only by RPBE's"}, "mean_of_all_copies_eV": {"rev-vdW-DF2": -1.13, "r²SCAN+rVV10": -1.2, "optB88-vdW": -1.16, "RPBE": -0.58}, "in_rev-vdW-DF2": {"copies_by_their_bonds": {"N to 2 Mo": 9}, "bonds_to_the_slab_Å": {"N–Mo": "2.14 to 2.27"}, "to_the_nearest_other_copy_Å": "3.05 to 3.22", "mean_bader_charge_e": -0.55, "work_function_eV": 2.81, "largest_move_of_a_slab_atom_Å": 0.22, "the_last_copy's_wavenumbers_cm-1": "187 287 462 603 650 690 1493 3311 3393", "structure_Å": "N 4.91 5.11 1.76; H 4.11 4.87 2.35; H 5.71 5.33 2.37; N 1.45 0.03 1.76; H 0.65 -0.19 2.37; H 2.26 0.27 2.35; N 0.45 6.47 1.75; H 0.40 7.33 2.31; H 0.36 5.68 2.39; N 9.43 3.89 1.79; H 9.41 4.73 2.38; H 9.50 3.07 2.39; N 7.84 1.25 1.79; H 7.77 2.08 2.39; H 7.86 0.41 2.38; N 2.27 8.95 1.75; H 2.37 9.75 2.39; H 2.33 8.09 2.31; N 6.82 7.71 1.76; H 6.02 7.46 2.35; H 7.61 7.97 2.35; N 1.55 3.59 1.84; H 1.61 2.70 2.33; H 1.55 4.34 2.54; N 4.81 1.55 1.84; H 4.82 0.81 2.54; H 4.75 2.44 2.33"}}, {"copies": 10, "per_nm²": 8.9, "each_further_copy_eV": {"rev-vdW-DF2": -0.38, "r²SCAN+rVV10": -0.44, "optB88-vdW": -0.39, "RPBE": 0.25, "range": "0.69 eV, 189% of their mean size (0.06 eV without RPBE)", "signs": "differ, but only by RPBE's"}, "mean_of_all_copies_eV": {"rev-vdW-DF2": -1.06, "r²SCAN+rVV10": -1.13, "optB88-vdW": -1.08, "RPBE": -0.49}, "in_rev-vdW-DF2": {"copies_by_their_bonds": {"N to 2 Mo": 10}, "bonds_to_the_slab_Å": {"N–Mo": "2.14 to 2.28"}, "to_the_nearest_other_copy_Å": "2.99 to 3.56", "mean_bader_charge_e": -0.55, "work_function_eV": 2.7, "largest_move_of_a_slab_atom_Å": 0.21, "the_last_copy's_wavenumbers_cm-1": "162 284 445 588 642 668 1456 3294 3382", "structure_Å": "N 4.82 1.58 1.83; H 4.83 0.86 2.55; H 4.76 2.49 2.30; N 5.18 8.70 1.83; H 5.24 7.80 2.30; H 5.17 9.42 2.55; N 9.43 3.83 1.78; H 9.54 4.62 2.43; H 9.52 2.98 2.34; N 0.57 6.45 1.78; H 0.48 7.31 2.34; H 0.46 5.66 2.43; N 2.16 8.98 1.78; H 2.27 9.77 2.43; H 2.25 8.12 2.34; N 7.84 1.31 1.78; H 7.75 2.17 2.34; H 7.73 0.52 2.43; N 5.00 5.14 1.77; H 4.18 4.94 2.36; H 5.81 5.34 2.36; N -2.45 6.73 1.83; H -2.45 6.00 2.55; H -2.51 7.63 2.30; N 1.54 3.56 1.83; H 1.54 4.28 2.55; H 1.61 2.65 2.30; N -2.27 10.28 1.77; H -1.46 10.48 2.36; H -3.09 10.09 2.36"}}, {"copies": 12, "per_nm²": 10.7, "each_further_copy_eV": {"rev-vdW-DF2": -0.1, "r²SCAN+rVV10": -0.16, "optB88-vdW": -0.1, "RPBE": 0.69, "range": "0.85 eV, 324% of their mean size (0.06 eV without RPBE)", "signs": "differ, but only by RPBE's"}, "mean_of_all_copies_eV": {"rev-vdW-DF2": -0.9, "r²SCAN+rVV10": -0.96, "optB88-vdW": -0.92, "RPBE": -0.3}, "in_rev-vdW-DF2": {"copies_by_their_bonds": {"N to 2 Mo": 12}, "bonds_to_the_slab_Å": {"N–Mo": "2.13 to 2.27"}, "to_the_nearest_other_copy_Å": "2.69 to 3.03", "mean_bader_charge_e": -0.55, "work_function_eV": 2.53, "largest_move_of_a_slab_atom_Å": 0.22, "the_last_copy's_wavenumbers_cm-1": "234 461 478 624 734 822 1476 3273 3337", "structure_Å": "N 4.77 1.65 1.78; H 4.75 0.94 2.53; H 4.71 2.56 2.25; N 5.22 8.76 1.78; H 5.31 7.88 2.29; H 5.21 9.52 2.48; N 9.43 3.89 1.78; H 9.55 4.70 2.40; H 9.43 3.06 2.39; N 0.40 6.47 1.79; H 0.43 7.29 2.40; H 0.40 5.65 2.41; N 2.28 9.14 1.80; H 2.31 10.00 2.36; H 2.21 8.38 2.48; N 7.73 1.41 1.81; H 7.64 2.28 2.35; H 7.69 0.63 2.48; N 5.54 5.06 1.77; H 4.90 4.93 2.56; H 6.47 5.27 2.16; N 8.41 6.68 1.76; H 8.44 5.97 2.51; H 8.31 7.60 2.22; N 1.55 3.64 1.78; H 1.53 4.36 2.52; H 1.62 2.73 2.24; N -0.24 1.07 1.76; H -0.17 0.17 2.25; H -0.23 1.81 2.48; N -0.67 9.28 1.77; H -0.75 10.19 2.24; H -0.72 8.56 2.50; N 3.17 6.32 1.77; H 3.26 7.09 2.44; H 3.13 5.45 2.32"}}, {"copies": 14, "per_nm²": 12.5, "each_further_copy_eV": {"rev-vdW-DF2": 0.32, "r²SCAN+rVV10": 0.18, "optB88-vdW": 0.35, "RPBE": 1.15, "range": "0.97 eV, 194% of their mean size (0.17 eV without RPBE)", "signs": "agree"}, "mean_of_all_copies_eV": {"rev-vdW-DF2": -0.72, "r²SCAN+rVV10": -0.8, "optB88-vdW": -0.74, "RPBE": -0.09}, "in_rev-vdW-DF2": {"copies_by_their_bonds": {"N to 2 Mo": 13, "N to 3 Mo": 1}, "bonds_to_the_slab_Å": {"N–Mo": "2.12 to 2.40"}, "to_the_nearest_other_copy_Å": "2.62 to 2.80", "mean_bader_charge_e": -0.54, "work_function_eV": 2.38, "largest_move_of_a_slab_atom_Å": 0.48, "the_last_copy_is_bonded": "N to 2 Mo", "the_last_copy's_wavenumbers_cm-1": "325 395 420 623 758 780 1507 3341 3409", "structure_Å": "N -0.60 7.82 1.63; H 0.36 7.80 2.02; H -1.20 8.10 2.42; N 8.47 2.89 1.79; H 7.75 2.41 2.33; H 9.22 3.10 2.45; N -0.12 1.49 1.79; H -0.08 2.41 2.26; H -0.34 0.80 2.51; N 2.75 2.52 1.79; H 3.34 2.80 2.58; H 1.86 2.22 2.19; N 2.25 8.27 1.78; H 2.37 7.29 2.09; H 2.19 8.83 2.65; N -3.08 9.07 1.78; H -2.94 9.91 2.33; H -3.22 8.29 2.43; N 5.28 5.36 1.74; H 6.20 5.57 2.16; H 4.73 4.91 2.49; N 7.27 0.29 1.74; H 8.18 0.54 2.15; H 6.65 0.16 2.57; N 5.12 8.42 1.80; H 5.22 7.46 2.15; H 5.12 9.03 2.63; N 5.66 2.58 1.75; H 6.29 2.96 2.46; H 4.83 2.27 2.26; N 4.09 0.07 1.84; H 4.83 0.41 2.46; H 3.29 -0.17 2.43; N 8.17 6.09 1.84; H 8.29 6.77 2.61; H 8.11 5.16 2.29; N 2.45 5.30 1.76; H 1.85 4.83 2.44; H 3.30 5.57 2.26; N -0.28 4.85 1.87; H 0.42 5.39 2.40; H -1.02 4.64 2.55"}}, {"copies": 16, "per_nm²": 14.3, "each_further_copy_eV": {"rev-vdW-DF2": 0.74, "r²SCAN+rVV10": 0.72, "optB88-vdW": 0.82, "RPBE": 1.7, "range": "0.98 eV, 98% of their mean size (0.10 eV without RPBE)", "signs": "agree"}, "mean_of_all_copies_eV": {"rev-vdW-DF2": -0.54, "r²SCAN+rVV10": -0.61, "optB88-vdW": -0.54, "RPBE": 0.14}, "in_rev-vdW-DF2": {"copies_by_their_bonds": {"N to 2 Mo": 16}, "bonds_to_the_slab_Å": {"N–Mo": "2.14 to 2.15"}, "to_the_nearest_other_copy_Å": "2.72", "mean_bader_charge_e": -0.53, "work_function_eV": 2.18, "largest_move_of_a_slab_atom_Å": 0.08, "the_last_copy's_wavenumbers_cm-1": "332 446 505 593 831 871 1474 3329 3368", "structure_Å": "N 8.63 2.57 1.73; H 9.34 2.95 2.36; H 7.91 2.20 2.35; N 3.17 2.57 1.73; H 3.88 2.95 2.36; H 2.45 2.20 2.35; N 5.01 5.14 1.73; H 5.73 5.52 2.35; H 4.30 4.76 2.36; N 3.19 10.28 1.73; H 3.91 10.66 2.35; H 2.48 9.91 2.36; N 0.46 10.29 1.73; H 1.19 10.66 2.35; H -0.24 9.91 2.37; N 7.74 5.15 1.73; H 8.46 5.52 2.35; H 7.03 4.77 2.37; N 2.28 5.15 1.73; H 3.01 5.52 2.35; H 1.58 4.77 2.37; N 5.92 10.29 1.73; H 6.64 10.66 2.35; H 5.21 9.91 2.36; N 1.37 0.00 1.73; H 2.09 0.38 2.35; H 0.66 -0.38 2.36; N -0.44 5.14 1.73; H 0.28 5.52 2.35; H -1.15 4.76 2.36; N 6.81 7.71 1.73; H 7.53 8.09 2.36; H 6.10 7.34 2.36; N 0.45 2.57 1.73; H 1.15 2.95 2.36; H -0.28 2.19 2.35; N 4.09 7.71 1.73; H 4.80 8.09 2.36; H 3.37 7.34 2.35; N -1.37 7.71 1.73; H -0.66 8.09 2.36; H -2.09 7.34 2.35; N 1.36 7.71 1.73; H 2.07 8.09 2.36; H 0.64 7.34 2.36; N 5.90 2.57 1.73; H 6.61 2.95 2.36; H 5.18 2.19 2.35"}}], "denser_layers": "With 17 copies PET-MAD's relaxations left no such layer: two copies came within bonding distance (32 starts). DFT didn't try that count. So the last row is where the search ended, and a real layer may saturate before or after it.", "whether_the_methods_agree_on_further_copies": {"margin_eV": 0.05, "on_each_member's_sign": {"agree": 6, "disagree": 3}, "on_each_pair's_order": {"agree": 29, "disagree": 0, "too_close_to_tell": 7}}, "run_times": ["a search for a fragment's layers with the learned potential PET-MAD (124 atoms): 1,894 s on 16 vCPUs (AMD EPYC).", "anneals by molecular dynamics, and relaxations with a learned potential, and not DFT, 9 runs (67 to 112 atoms): 84 to 95 s each on one shared H100.", "relaxations with a learned potential, and not DFT, 9 runs (67 to 112 atoms): 1 to 2 s each on one shared H100.", "rev-vdW-DF2 relaxation of a slab in our DFT code, 36 runs (64 to 112 atoms): 29 to 90 s each on 16 vCPUs (AMD EPYC).", "rev-vdW-DF2 single point on a slab in our DFT code, with a search for lower electronic states, 11 runs (64 to 112 atoms): 19 to 334 s each on 16 vCPUs (AMD EPYC).", "r²SCAN+rVV10 single point on a slab in our DFT code, with a search for lower electronic states, 10 runs (64 to 112 atoms): 110 to 205 s each on 16 vCPUs (AMD EPYC).", "optB88-vdW single point on a slab in our DFT code, with a search for lower electronic states, 10 runs (64 to 112 atoms): 37 to 55 s each on 16 vCPUs (AMD EPYC).", "RPBE single point on a slab in our DFT code, with a search for lower electronic states, 10 runs (64 to 112 atoms): 29 to 40 s each on 16 vCPUs (AMD EPYC).", "rev-vdW-DF2 force constants of an adsorbate by finite differences in our DFT code, 9 runs (67 to 112 atoms): 190 to 277 s each on 16 vCPUs (AMD EPYC)."]}